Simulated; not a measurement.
{"formula": "PtSeS", "space_group": "P3m1", "property": "second-order optical susceptibility", "method": {"name": "r²SCAN perturbation theory to third order, for the electrons at low frequency with the ions held, on the structure from r²SCAN+rVV10", "program": "The DFT code, with our own scripts for the figures over directions", "known_error": "The error of these figures isn't known, since our tests against measurement counted no such run."}, "notes": ["The response has local fields but no excitons, and keeps r²SCAN's own gap, which is about 0.4 eV on its k-mesh, though a mesh can miss the band edges.", "The values leave out spin–orbit coupling."], "caution": "The crystal's structure or ground state is in some doubt; see the notes after the results.", "structure": {"cell": {"a": 3.641, "c": 5.179}, "sites": [["Pt", "1a", 0, 0, 0], ["Se", "1b", "1/3", "2/3", 0.256], ["S", "1c", "2/3", "1/3", 0.7678]], "relaxed_in": "r²SCAN+rVV10", "starting_structure": "a calculated one from the Materials Project"}, "values": {"powder_d_pm_per_V": null, "largest_d_with_pump_and_harmonic_polarised_alike_pm_per_V": null}, "ground_state": {"method": "r²SCAN+rVV10", "program": "dft", "energy_above_hull_meV_per_atom": 11, "magnetic_order": "none"}, "notes_on_the_results": {"notes": ["This run failed a check, so its figures are only in these notes, as calculated, and aren't given as values. In r²SCAN+rVV10 the gap is only 0.24 eV, under our limit of 0.3 eV, below which a response of third order may be far off. In r²SCAN+rVV10 the least direct gap is only 0.70 eV, just under our limit of 0.7 eV, below which a response of third order depends strongly on the gap, and may not be converged.", "d = χ⁽²⁾/2 in pm/V, with x along a and z along c: d₃₃ = +303, d₃₁ = +87.1, d₂₂ = +36.3, and symmetry gives the rest.", "Kurtz and Perry's root mean square over orientations, as for a powder, is 176 pm/V. With the pump and its harmonic polarised alike, d reaches 303 pm/V, along c.", "The electrons' refractive index at low frequency is 4.626 for light polarised across c and 3.695 along it. Miller's ratio, the powder's d over the cube of the mean susceptibility of 17.8, is 0.031 pm/V. The run bounds its own numerical error at 0.21 pm/V in an entry of d.", "The remaining notes are on the crystal's structure and ground state.", "In r²SCAN+rVV10, a gap as narrow as this crystal's is often half the real one, or less."]}, "run_times": {"this_property": ["r²SCAN DFPT Raman tensors and χ⁽²⁾ with their ground state (3 atoms, 245 k-points, 968-point k-mesh for the density and further k-points of its own for the field's response): 2.3 min on 16 vCPUs (AMD EPYC)."]}}